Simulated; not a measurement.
{"material": "amorphous HfO₂ on InSb", "family": "amorphous insulators on silicon, germanium and other cubic channels", "design": {"channel": "InSb", "host": "Hf", "guest": null, "share": 0.2, "nitrogen": 0}, "what": "one periodic stack of amorphous HfO₂ and InSb(001), with two interfaces", "formula": "Hf58In48O128Sb40", "method": "A stack is periodic, with two abrupt interfaces on InSb(001), and has no native oxide, interlayer, hydrogen or fixed charge. Both of the channel's faces end in In. The insulator has just enough extra anions to take the electrons of the faces' cut bonds. The insulator was melted and quenched between the faces by the learned potential PET-MAD, with every mass set to 25 u, under restraints that keep the channel whole, its back bonds free of anions, the anions apart and the film unpolarised. Then r²SCAN relaxed it for up to about eight steps at one k-point, with the channel's inner planes held, and lined up the two sides by the potentials at their atoms. The insulator's edges are medians over 6 cells of the glass alone, which PET-MAD quenched and r²SCAN relaxed. They are from PBE0 with 1/ε∞ of exact exchange, in one snapshot of PET-MAD's zero-point and 300 K vibrations. The channel's edges are HSE06's at r²SCAN's lattice, with the valence edge raised as spin–orbit coupling raises r²SCAN's. The code is our DFT code, but for the channel's lattice and spin–orbit shift and the glass's ε∞, which are VASP's.", "check_against_measurements": {"summary": "This method failed its check, against internal photoemission from one group on 12 channels and photoemission from seven groups on silicon. Between channels, a change in the insulator's conduction edge over the channel's valence edge was 0.68 eV off (root mean square), where 0.5 was allowed and predicting no change gives 0.70. A change of insulator was 0.69 eV off for electrons, against 0.64, and 0.87 for holes, against 0.92. Without silica, both were about twice as far off as predicting no change. Against internal photoemission, the conduction edges of insulators other than silica lay 0.5 eV too low on silicon, on average, and 0.5 eV too high on germanium. Barriers for holes were 0.7 eV too high on average, and Al₂O₃'s and HfO₂'s on silicon 0.9 to 2.3 eV too high. Nine of the alloy channels weren't compared, SiGe among them. The channel's gap, which the barrier for electrons subtracts, is unchecked, as are the density, the permittivity and the bonds.", "properties": {}}, "caveats": ["The potential feels no long-range field, and it sets where the ions near the interface end up, and so the interface's dipole. Melting eight pairs again in r²SCAN moved their mean barriers by up to 0.7 eV, and the standard errors leave that out.", "A stack has a gap if r²SCAN gives it over 0.3 eV at its one k-point. The others are averaged in, and the mean is unsound if they are the majority.", "By our own rule, a cell is partly crystallised if its cations' strongest Bragg peak is over half a perfect crystal's. Glassy ones have 0.15 to 0.4 of it, and some lie between.", "The hybrid's gaps of these glasses can miss those of real films by about 2 eV either way. Silica's is 9.9 eV against a measured 8.9 (Afanas'ev and Stesmans, 2000)."], "caution": "Some of these results are doubtful; see the notes after them.", "this_stack": {"electron_barrier_ev": 3.294, "hole_barrier_ev": 2.922, "r2scan_gap_at_one_k_point_ev": 0.961}, "mean_of_all_stacks": {"electron_barrier_ev": 3.349, "hole_barrier_ev": 2.868, "percent_with_a_gap": 100.0}, "partly_crystallised": false, "strongest_bragg_peak_of_the_cations": 0.144, "mean_atom_of_the_channel_faces": {"bonds_to_insulator_anions": 2.312, "bonds_to_insulator_cations": 0.062, "bonds_along_the_face": 0.0, "share_with_under_four_bonds": 0.0}, "largest_force_left_ev_angstrom": 0.068, "quench_ps": 13.8, "structure_from_learned_potential": {"lattice_angstrom": [[13.113, 0.0, 0.0], [0.0, 13.113, 0.0], [0.0, 0.0, 33.144]], "sites_fractional": [["In", 0.981, 0.9753, 0.5053], ["In", 0.2573, 0.2366, 0.4899], ["In", 0.9641, 0.4557, 0.5001], ["In", 0.25, 0.7364, 0.4779], ["In", 0.4661, 0.9318, 0.5113], ["In", 0.7752, 0.2566, 0.4959], ["In", 0.4828, 0.4822, 0.4805], ["In", 0.7173, 0.7089, 0.4884], ["Sb", 0.1162, 0.3651, 0.4489], ["Sb", 0.3886, 0.103, 0.4501], ["Sb", 0.122, 0.8882, 0.446], ["Sb", 0.3743, 0.6142, 0.4317], ["Sb", 0.6338, 0.363, 0.4455], ["Sb", 0.8836, 0.1165, 0.4477], ["Sb", 0.6236, 0.8776, 0.4501], ["Sb", 0.8762, 0.6097, 0.4477], ["In", 0.998, 0.2463, 0.3959], ["In", 0.2533, 0.0054, 0.3962], ["In", 0.0023, 0.7515, 0.3982], ["In", 0.234, 0.4868, 0.3945], ["In", 0.4963, 0.2401, 0.3979], ["In", 0.7486, 0.0029, 0.3974], ["In", 0.5056, 0.7567, 0.3954], ["In", 0.7483, 0.4966, 0.3955], ["Sb", 0.125, 0.125, 0.3462], ["Sb", 0.375, 0.375, 0.3462], ["Sb", 0.125, 0.625, 0.3462], ["Sb", 0.375, 0.875, 0.3462], ["Sb", 0.625, 0.125, 0.3462], ["Sb", 0.875, 0.375, 0.3462], ["Sb", 0.625, 0.625, 0.3462], ["Sb", 0.875, 0.875, 0.3462], ["In", 0.0, 0.0, 0.2967], ["In", 0.25, 0.25, 0.2967], ["In", 0.0, 0.5, 0.2967], ["In", 0.25, 0.75, 0.2967], ["In", 0.5, 0.0, 0.2967], ["In", 0.75, 0.25, 0.2967], ["In", 0.5, 0.5, 0.2967], ["In", 0.75, 0.75, 0.2967], ["Sb", 0.125, 0.375, 0.2473], ["Sb", 0.375, 0.125, 0.2473], ["Sb", 0.125, 0.875, 0.2473], ["Sb", 0.375, 0.625, 0.2473], ["Sb", 0.625, 0.375, 0.2473], ["Sb", 0.875, 0.125, 0.2473], ["Sb", 0.625, 0.875, 0.2473], ["Sb", 0.875, 0.625, 0.2473], ["In", 0.0, 0.25, 0.1978], ["In", 0.25, 0.0, 0.1978], ["In", 0.0, 0.75, 0.1978], ["In", 0.25, 0.5, 0.1978], ["In", 0.5, 0.25, 0.1978], ["In", 0.75, 0.0, 0.1978], ["In", 0.5, 0.75, 0.1978], ["In", 0.75, 0.5, 0.1978], ["Sb", 0.125, 0.125, 0.1484], ["Sb", 0.375, 0.375, 0.1484], ["Sb", 0.125, 0.625, 0.1484], ["Sb", 0.375, 0.875, 0.1484], ["Sb", 0.625, 0.125, 0.1484], ["Sb", 0.875, 0.375, 0.1484], ["Sb", 0.625, 0.625, 0.1484], ["Sb", 0.875, 0.875, 0.1484], ["In", 0.9999, 0.0015, 0.0975], ["In", 0.245, 0.256, 0.0975], ["In", 0.0132, 0.4857, 0.0988], ["In", 0.2536, 0.7488, 0.098], ["In", 0.5094, 0.9897, 0.1002], ["In", 0.7465, 0.2527, 0.1002], ["In", 0.504, 0.4967, 0.0968], ["In", 0.7476, 0.751, 0.1001], ["Sb", 0.121, 0.3648, 0.0398], ["Sb", 0.3869, 0.127, 0.0573], ["Sb", 0.1402, 0.8886, 0.0496], ["Sb", 0.3775, 0.6247, 0.047], ["Sb", 0.6149, 0.3553, 0.0475], ["Sb", 0.8616, 0.1228, 0.0494], ["Sb", 0.6301, 0.8708, 0.0481], ["Sb", 0.8761, 0.6145, 0.0585], ["In", 0.9608, 0.2486, 0.9937], ["In", 0.2887, 0.0015, 0.0012], ["In", 0.0205, 0.7326, 0.0199], ["In", 0.2385, 0.5163, 0.9974], ["In", 0.5186, 0.188, 0.9939], ["In", 0.7325, 0.0111, 0.9953], ["In", 0.4822, 0.7705, 0.9991], ["In", 0.7735, 0.4651, 0.0135], ["O", 0.5121, 0.7154, 0.7264], ["O", 0.3042, 0.8522, 0.6354], ["O", 0.5554, 0.2926, 0.9479], ["Hf", 0.0413, 0.8557, 0.7081], ["Hf", 0.0818, 0.6194, 0.7363], ["Hf", 0.3529, 0.9452, 0.8467], ["Hf", 0.4388, 0.3987, 0.9323], ["O", 0.6951, 0.6775, 0.7705], ["O", 0.7464, 0.3331, 0.796], ["Hf", 0.3655, 0.3824, 0.5581], ["O", 0.5587, 0.5276, 0.7362], ["O", 0.5139, 0.9142, 0.7554], ["O", 0.7409, 0.4892, 0.5851], ["O", 0.7038, 0.8757, 0.7661], ["Hf", 0.4385, 0.1524, 0.6741], ["O", 0.9563, 0.3014, 0.8145], ["O", 0.28, 0.5108, 0.9361], ["O", 0.3667, 0.4456, 0.7453], ["O", 0.3681, 0.2982, 0.804], ["O", 0.6551, 0.7898, 0.838], ["Hf", 0.8705, 0.1348, 0.8959], ["O", 0.1076, 0.8536, 0.7609], ["Hf", 0.0668, 0.6884, 0.552], ["Hf", 0.8817, 0.4644, 0.6843], ["Hf", 0.4932, 0.6754, 0.5469], ["O", 0.4127, 0.9085, 0.9802], ["O", 0.89, 0.8912, 0.7229], ["O", 0.1104, 0.6683, 0.796], ["Hf", 0.0043, 0.635, 0.8392], ["O", 0.9644, 0.4986, 0.8084], ["O", 0.717, 0.1713, 0.5446], ["O", 0.5133, 0.8364, 0.6548], ["O", 0.341, 0.9704, 0.5525], ["O", 0.0214, 0.5414, 0.6891], ["Hf", 0.6011, 0.1894, 0.5842], ["Hf", 0.1029, 0.0859, 0.912], ["O", 0.1162, 0.9619, 0.6801], ["O", 0.4291, 0.2832, 0.7074], ["O", 0.763, 0.7212, 0.5492], ["Hf", 0.7475, 0.6308, 0.6054], ["O", 0.4999, 0.5052, 0.9681], ["O", 0.203, 0.0761, 0.6086], ["Hf", 0.2238, 0.786, 0.7853], ["Hf", 0.5019, 0.53, 0.8499], ["Hf", 0.1015, 0.1494, 0.5707], ["O", 0.3402, 0.3212, 0.9694], ["Hf", 0.7087, 0.9188, 0.8663], ["Hf", 0.9994, 0.6603, 0.6477], ["O", 0.4698, 0.8428, 0.8298], ["O", 0.5811, 0.1859, 0.6492], ["O", 0.678, 0.0389, 0.834], ["O", 0.2964, 0.2407, 0.5552], ["Hf", 0.6429, 0.9959, 0.7333], ["O", 0.6904, 0.9567, 0.6778], ["O", 0.3682, 0.2578, 0.6332], ["O", 0.4094, 0.6437, 0.8791], ["O", 0.8559, 0.946, 0.6147], ["Hf", 0.3872, 0.0054, 0.7499], ["O", 0.1989, 0.0942, 0.9601], ["O", 0.5113, 0.0779, 0.7191], ["Hf", 0.7604, 0.663, 0.849], ["Hf", 0.0239, 0.3868, 0.7722], ["O", 0.9405, 0.3713, 0.725], ["O", 0.6617, 0.0349, 0.5976], ["O", 0.5417, 0.2108, 0.7914], ["O", 0.5463, 0.7148, 0.9445], ["O", 0.7556, 0.748, 0.6999], ["O", 0.9716, 0.7501, 0.9585], ["O", 0.3486, 0.6421, 0.6684], ["O", 0.0095, 0.5269, 0.9471], ["Hf", 0.2561, 0.9857, 0.662], ["O", 0.7888, 0.3563, 0.6627], ["Hf", 0.0796, 0.2975, 0.8566], ["O", 0.1225, 0.6101, 0.6121], ["Hf", 0.2593, 0.4089, 0.7951], ["Hf", 0.5724, 0.7879, 0.7841], ["O", 0.796, 0.7868, 0.8891], ["O", 0.3862, 0.0736, 0.8065], ["O", 0.5733, 0.4489, 0.8984], ["O", 0.5082, 0.6474, 0.8047], ["O", 0.5704, 0.6534, 0.4969], ["O", 0.2399, 0.4487, 0.6541], ["O", 0.4396, 0.0543, 0.8785], ["Hf", 0.6818, 0.4599, 0.7706], ["O", 0.6523, 0.5847, 0.6515], ["O", 0.3932, 0.4452, 0.8765], ["O", 0.5442, 0.4349, 0.8036], ["O", 0.5914, 0.2209, 0.8628], ["O", 0.3034, 0.9158, 0.7876], ["O", 0.3368, 0.5417, 0.8133], ["Hf", 0.4464, 0.1875, 0.8423], ["Hf", 0.6059, 0.8941, 0.615], ["O", 0.8753, 0.717, 0.8138], ["O", 0.4708, 0.5134, 0.5435], ["O", 0.5298, 0.8389, 0.5668], ["Hf", 0.1482, 0.8502, 0.8883], ["O", 0.7284, 0.7988, 0.6194], ["O", 0.1352, 0.6392, 0.9929], ["O", 0.1513, 0.1301, 0.5178], ["O", 0.1703, 0.7917, 0.5676], ["O", 0.0192, 0.7636, 0.8792], ["O", 0.5116, 0.3293, 0.5709], ["O", 0.3131, 0.6987, 0.7495], ["Hf", 0.2839, 0.5764, 0.6207], ["O", 0.2376, 0.4664, 0.5734], ["O", 0.1417, 0.3014, 0.7968], ["O", 0.7687, 0.3967, 0.8928], ["O", 0.9742, 0.0707, 0.5592], ["Hf", 0.505, 0.766, 0.8829], ["O", 0.4004, 0.1062, 0.9572], ["O", 0.3774, 0.7868, 0.518], ["Hf", 0.5757, 0.4603, 0.5973], ["Hf", 0.3761, 0.3855, 0.6634], ["O", 0.796, 0.2237, 0.856], ["Hf", 0.8174, 0.0685, 0.5787], ["O", 0.3625, 0.3758, 0.4989], ["Hf", 0.822, 0.7658, 0.7567], ["Hf", 0.8855, 0.4703, 0.9268], ["O", 0.5982, 0.9037, 0.9055], ["O", 0.2155, 0.9943, 0.8793], ["O", 0.2439, 0.8058, 0.8448], ["Hf", 0.8594, 0.8286, 0.5691], ["O", 0.6737, 0.3232, 0.6057], ["O", 0.4871, 0.1198, 0.5578], ["O", 0.8252, 0.9514, 0.5348], ["O", 0.9811, 0.8157, 0.533], ["O", 0.133, 0.6524, 0.5025], ["O", 0.5943, 0.6238, 0.585], ["O", 0.8525, 0.2005, 0.605], ["O", 0.9772, 0.1514, 0.9429], ["Hf", 0.8146, 0.8695, 0.6682], ["O", 0.6253, 0.3366, 0.7327], ["O", 0.6159, 0.629, 0.8778], ["O", 0.5941, 0.0571, 0.969], ["O", 0.0378, 0.9456, 0.9155], ["O", 0.8792, 0.5844, 0.8784], ["Hf", 0.2723, 0.5452, 0.878], ["O", 0.7496, 0.5404, 0.9561], ["O", 0.3273, 0.8985, 0.709], ["Hf", 0.4809, 0.3325, 0.7617], ["O", 0.1156, 0.719, 0.6924], ["O", 0.0824, 0.2966, 0.5801], ["O", 0.7628, 0.5169, 0.7226], ["O", 0.1236, 0.5992, 0.8788], ["O", 0.7491, 0.5187, 0.8213], ["O", 0.1932, 0.7666, 0.9309], ["O", 0.3124, 0.0901, 0.7045], ["Hf", 0.3476, 0.1078, 0.58], ["Hf", 0.8306, 0.3488, 0.5967], ["Hf", 0.6889, 0.1803, 0.8093], ["O", 0.9506, 0.4231, 0.6253], ["Hf", 0.0812, 0.6571, 0.936], ["O", 0.8698, 0.3735, 0.9757], ["O", 0.9569, 0.8037, 0.6577], ["O", 0.0263, 0.5192, 0.5521], ["Hf", 0.6705, 0.2835, 0.9066], ["Hf", 0.6469, 0.3123, 0.6733], ["O", 0.9498, 0.6915, 0.7384], ["Hf", 0.6504, 0.63, 0.7069], ["O", 0.8644, 0.3541, 0.5342], ["Hf", 0.4807, 0.9855, 0.9326], ["O", 0.3901, 0.256, 0.8929], ["O", 0.7145, 0.1112, 0.7566], ["Hf", 0.4211, 0.5905, 0.7599], ["O", 0.3591, 0.6786, 0.5836], ["O", 0.829, 0.9199, 0.9646], ["Hf", 0.3997, 0.7769, 0.6858], ["O", 0.5417, 0.4087, 0.6559], ["O", 0.9671, 0.3764, 0.886], ["O", 0.1455, 0.4806, 0.7585], ["O", 0.8557, 0.6, 0.6511], ["Hf", 0.8445, 0.3905, 0.8389], ["O", 0.4094, 0.4766, 0.6135], ["O", 0.1736, 0.2274, 0.8991], ["O", 0.759, 0.1814, 0.9332], ["O", 0.4007, 0.8689, 0.9012], ["Hf", 0.3094, 0.8265, 0.5755], ["Hf", 0.9053, 0.8569, 0.9221], ["O", 0.1957, 0.4207, 0.8522], ["Hf", 0.0926, 0.44, 0.5953], ["O", 0.8413, 0.9874, 0.8861], ["Hf", 0.2986, 0.2078, 0.9359], ["Hf", 0.6081, 0.5714, 0.9369], ["O", 0.397, 0.0469, 0.6329], ["O", 0.9339, 0.694, 0.5913], ["O", 0.0134, 0.1515, 0.8668]]}, "structure_after_r2scan": {"lattice_angstrom": [[13.113, 0.0, 0.0], [0.0, 13.113, 0.0], [0.0, 0.0, 33.144]], "sites_fractional": [["In", 0.9742, 0.9715, 0.5005], ["In", 0.268, 0.255, 0.4931], ["In", 0.955, 0.4605, 0.4975], ["In", 0.2578, 0.7409, 0.478], ["In", 0.4672, 0.9358, 0.5134], ["In", 0.7716, 0.2632, 0.4945], ["In", 0.4805, 0.4926, 0.483], ["In", 0.7105, 0.7138, 0.4887], ["Sb", 0.1136, 0.3655, 0.4504], ["Sb", 0.3881, 0.1096, 0.4517], ["Sb", 0.126, 0.8894, 0.4458], ["Sb", 0.3741, 0.6162, 0.4304], ["Sb", 0.6279, 0.3693, 0.4462], ["Sb", 0.8798, 0.12, 0.4466], ["Sb", 0.619, 0.8825, 0.451], ["Sb", 0.8705, 0.6161, 0.4471], ["In", 0.9992, 0.2462, 0.3957], ["In", 0.2565, 0.0101, 0.3965], ["In", 0.0038, 0.7528, 0.3984], ["In", 0.2328, 0.4859, 0.3948], ["In", 0.4961, 0.2413, 0.3978], ["In", 0.7474, 0.0026, 0.3972], ["In", 0.5074, 0.7586, 0.3953], ["In", 0.7474, 0.4973, 0.3952], ["Sb", 0.125, 0.125, 0.3462], ["Sb", 0.375, 0.375, 0.3462], ["Sb", 0.125, 0.625, 0.3462], ["Sb", 0.375, 0.875, 0.3462], ["Sb", 0.625, 0.125, 0.3462], ["Sb", 0.875, 0.375, 0.3462], ["Sb", 0.625, 0.625, 0.3462], ["Sb", 0.875, 0.875, 0.3462], ["In", 0.0, 0.0, 0.2967], ["In", 0.25, 0.25, 0.2967], ["In", 0.0, 0.5, 0.2967], ["In", 0.25, 0.75, 0.2967], ["In", 0.5, 0.0, 0.2967], ["In", 0.75, 0.25, 0.2967], ["In", 0.5, 0.5, 0.2967], ["In", 0.75, 0.75, 0.2967], ["Sb", 0.125, 0.375, 0.2473], ["Sb", 0.375, 0.125, 0.2473], ["Sb", 0.125, 0.875, 0.2473], ["Sb", 0.375, 0.625, 0.2473], ["Sb", 0.625, 0.375, 0.2473], ["Sb", 0.875, 0.125, 0.2473], ["Sb", 0.625, 0.875, 0.2473], ["Sb", 0.875, 0.625, 0.2473], ["In", 0.0, 0.25, 0.1978], ["In", 0.25, 0.0, 0.1978], ["In", 0.0, 0.75, 0.1978], ["In", 0.25, 0.5, 0.1978], ["In", 0.5, 0.25, 0.1978], ["In", 0.75, 0.0, 0.1978], ["In", 0.5, 0.75, 0.1978], ["In", 0.75, 0.5, 0.1978], ["Sb", 0.125, 0.125, 0.1484], ["Sb", 0.375, 0.375, 0.1484], ["Sb", 0.125, 0.625, 0.1484], ["Sb", 0.375, 0.875, 0.1484], ["Sb", 0.625, 0.125, 0.1484], ["Sb", 0.875, 0.375, 0.1484], ["Sb", 0.625, 0.625, 0.1484], ["Sb", 0.875, 0.875, 0.1484], ["In", 0.9993, 0.0045, 0.0974], ["In", 0.2457, 0.2553, 0.097], ["In", 0.0107, 0.4903, 0.0982], ["In", 0.2533, 0.749, 0.0967], ["In", 0.504, 0.9957, 0.1001], ["In", 0.7493, 0.2503, 0.0996], ["In", 0.5023, 0.5, 0.0963], ["In", 0.7479, 0.7506, 0.1001], ["Sb", 0.1209, 0.3671, 0.0397], ["Sb", 0.3956, 0.1399, 0.0547], ["Sb", 0.1424, 0.8955, 0.049], ["Sb", 0.3822, 0.6296, 0.0444], ["Sb", 0.6242, 0.3628, 0.0463], ["Sb", 0.8648, 0.1243, 0.0473], ["Sb", 0.6255, 0.8711, 0.0491], ["Sb", 0.88, 0.624, 0.0554], ["In", 0.9603, 0.2578, 0.9923], ["In", 0.2905, 0.012, 0.0019], ["In", 0.0232, 0.7424, 0.0158], ["In", 0.2475, 0.5115, 0.997], ["In", 0.5474, 0.1985, 0.9931], ["In", 0.7401, 0.9982, 0.997], ["In", 0.4798, 0.7823, 0.9957], ["In", 0.7802, 0.4751, 0.0097], ["O", 0.5298, 0.7357, 0.7266], ["O", 0.3093, 0.8693, 0.6346], ["O", 0.5872, 0.303, 0.9449], ["Hf", 0.0488, 0.8655, 0.7078], ["Hf", 0.0878, 0.6337, 0.7363], ["Hf", 0.3626, 0.9657, 0.845], ["Hf", 0.4746, 0.4064, 0.9302], ["O", 0.7122, 0.7065, 0.7732], ["O", 0.7643, 0.3519, 0.7996], ["Hf", 0.3659, 0.3966, 0.5643], ["O", 0.5743, 0.5463, 0.7361], ["O", 0.518, 0.9352, 0.7529], ["O", 0.7414, 0.4957, 0.5881], ["O", 0.7087, 0.9014, 0.7628], ["Hf", 0.4281, 0.176, 0.6707], ["O", 0.9704, 0.3298, 0.8144], ["O", 0.251, 0.5604, 0.9349], ["O", 0.3843, 0.4592, 0.7424], ["O", 0.3826, 0.3157, 0.8039], ["O", 0.6633, 0.8142, 0.8367], ["Hf", 0.8923, 0.1437, 0.8958], ["O", 0.1235, 0.874, 0.7586], ["Hf", 0.0641, 0.6965, 0.5516], ["Hf", 0.8843, 0.4677, 0.6841], ["Hf", 0.4934, 0.6832, 0.5499], ["O", 0.4173, 0.9268, 0.9788], ["O", 0.9011, 0.9184, 0.7205], ["O", 0.1258, 0.6878, 0.7937], ["Hf", 0.0163, 0.6653, 0.8374], ["O", 0.9794, 0.5263, 0.7992], ["O", 0.7128, 0.177, 0.5422], ["O", 0.5193, 0.8619, 0.6559], ["O", 0.3348, 0.9653, 0.5498], ["O", 0.0164, 0.5552, 0.6927], ["Hf", 0.5919, 0.1925, 0.5813], ["Hf", 0.1232, 0.1044, 0.9108], ["O", 0.1186, 0.9719, 0.6778], ["O", 0.4663, 0.3011, 0.7059], ["O", 0.7604, 0.7284, 0.5486], ["Hf", 0.7509, 0.6416, 0.6061], ["O", 0.5224, 0.5199, 0.9658], ["O", 0.1914, 0.0885, 0.61], ["Hf", 0.2376, 0.8057, 0.7835], ["Hf", 0.5114, 0.5502, 0.8489], ["Hf", 0.0914, 0.1552, 0.5717], ["O", 0.3506, 0.3588, 0.9648], ["Hf", 0.7206, 0.9361, 0.8674], ["Hf", 0.9989, 0.67, 0.6483], ["O", 0.4787, 0.8635, 0.8278], ["O", 0.5712, 0.1957, 0.6444], ["O", 0.6909, 0.0513, 0.8323], ["O", 0.3092, 0.2565, 0.5579], ["Hf", 0.6441, 0.0183, 0.7294], ["O", 0.6989, 0.9753, 0.6755], ["O", 0.3592, 0.2961, 0.6418], ["O", 0.4162, 0.6677, 0.8756], ["O", 0.8609, 0.9593, 0.6112], ["Hf", 0.392, 0.0282, 0.7481], ["O", 0.2214, 0.1127, 0.9582], ["O", 0.5115, 0.0972, 0.7147], ["Hf", 0.7662, 0.6877, 0.8417], ["Hf", 0.0384, 0.4027, 0.7689], ["O", 0.9511, 0.376, 0.7235], ["O", 0.6633, 0.0437, 0.5952], ["O", 0.5561, 0.2236, 0.7909], ["O", 0.553, 0.7323, 0.9424], ["O", 0.7718, 0.7695, 0.7003], ["O", 0.9984, 0.7624, 0.9532], ["O", 0.3637, 0.6671, 0.6669], ["O", 0.0174, 0.553, 0.9479], ["Hf", 0.2574, 0.0011, 0.6613], ["O", 0.7871, 0.3609, 0.6626], ["Hf", 0.0947, 0.3176, 0.8557], ["O", 0.1155, 0.6123, 0.6124], ["Hf", 0.2728, 0.4255, 0.7932], ["Hf", 0.5811, 0.8135, 0.7826], ["O", 0.8079, 0.7991, 0.8864], ["O", 0.3972, 0.094, 0.8054], ["O", 0.5921, 0.4706, 0.8945], ["O", 0.5223, 0.6674, 0.8038], ["O", 0.5658, 0.6538, 0.4984], ["O", 0.2595, 0.4856, 0.6686], ["O", 0.45, 0.0733, 0.8779], ["Hf", 0.6949, 0.469, 0.7695], ["O", 0.6609, 0.6223, 0.6542], ["O", 0.4034, 0.4747, 0.8829], ["O", 0.5561, 0.4525, 0.8029], ["O", 0.6082, 0.2355, 0.8614], ["O", 0.3115, 0.9384, 0.7867], ["O", 0.3566, 0.5546, 0.8119], ["Hf", 0.4622, 0.2035, 0.8421], ["Hf", 0.6129, 0.9046, 0.6146], ["O", 0.8872, 0.745, 0.8115], ["O", 0.4737, 0.5189, 0.5462], ["O", 0.5355, 0.8442, 0.567], ["Hf", 0.1571, 0.8693, 0.8862], ["O", 0.7372, 0.8118, 0.6188], ["O", 0.1508, 0.6492, 0.9992], ["O", 0.1876, 0.1285, 0.5296], ["O", 0.162, 0.7976, 0.5729], ["O", 0.0257, 0.7997, 0.8693], ["O", 0.5103, 0.3349, 0.5724], ["O", 0.3352, 0.7221, 0.7487], ["Hf", 0.2816, 0.5875, 0.6257], ["O", 0.2341, 0.4693, 0.5829], ["O", 0.1564, 0.3186, 0.796], ["O", 0.7897, 0.4116, 0.8891], ["O", 0.9733, 0.0766, 0.5502], ["Hf", 0.5141, 0.7874, 0.8809], ["O", 0.4247, 0.1362, 0.9556], ["O", 0.3799, 0.7886, 0.5189], ["Hf", 0.581, 0.4662, 0.5954], ["Hf", 0.3938, 0.4188, 0.6717], ["O", 0.8076, 0.2211, 0.857], ["Hf", 0.8162, 0.0764, 0.5737], ["O", 0.3561, 0.395, 0.5035], ["Hf", 0.8347, 0.7993, 0.756], ["Hf", 0.9009, 0.4914, 0.9252], ["O", 0.607, 0.9225, 0.9052], ["O", 0.2266, 0.0125, 0.8768], ["O", 0.2554, 0.8247, 0.843], ["Hf", 0.8575, 0.8358, 0.568], ["O", 0.6766, 0.3224, 0.604], ["O", 0.4774, 0.1185, 0.5557], ["O", 0.8214, 0.955, 0.5318], ["O", 0.978, 0.8186, 0.5301], ["O", 0.1437, 0.6602, 0.5055], ["O", 0.598, 0.6281, 0.586], ["O", 0.8656, 0.2047, 0.6], ["O", 0.9993, 0.1682, 0.9427], ["Hf", 0.8252, 0.8902, 0.6666], ["O", 0.6435, 0.3506, 0.733], ["O", 0.6245, 0.6512, 0.875], ["O", 0.6109, 0.0634, 0.9687], ["O", 0.0504, 0.9672, 0.9146], ["O", 0.893, 0.593, 0.8706], ["Hf", 0.282, 0.5702, 0.8756], ["O", 0.7637, 0.5592, 0.953], ["O", 0.3321, 0.9189, 0.7082], ["Hf", 0.4974, 0.3449, 0.7625], ["O", 0.1249, 0.7266, 0.6912], ["O", 0.078, 0.3058, 0.5726], ["O", 0.7763, 0.5333, 0.7233], ["O", 0.1346, 0.6303, 0.8757], ["O", 0.7589, 0.5425, 0.8174], ["O", 0.2037, 0.7926, 0.9307], ["O", 0.3112, 0.1107, 0.7039], ["Hf", 0.3271, 0.1082, 0.5722], ["Hf", 0.8292, 0.3517, 0.5966], ["Hf", 0.7049, 0.1937, 0.8087], ["O", 0.952, 0.426, 0.6251], ["Hf", 0.1223, 0.6618, 0.9398], ["O", 0.8806, 0.3888, 0.9723], ["O", 0.9625, 0.8155, 0.6568], ["O", 0.0198, 0.5297, 0.548], ["Hf", 0.7026, 0.2913, 0.9029], ["Hf", 0.6436, 0.3165, 0.6726], ["O", 0.9654, 0.7269, 0.7375], ["Hf", 0.6681, 0.6522, 0.7097], ["O", 0.8574, 0.363, 0.5331], ["Hf", 0.4895, 0.0046, 0.9323], ["O", 0.4113, 0.2769, 0.8927], ["O", 0.7202, 0.1292, 0.754], ["Hf", 0.439, 0.6082, 0.7591], ["O", 0.3568, 0.6838, 0.5837], ["O", 0.8411, 0.9178, 0.9637], ["Hf", 0.41, 0.7968, 0.6881], ["O", 0.5595, 0.4303, 0.6553], ["O", 0.9893, 0.4047, 0.8844], ["O", 0.1618, 0.496, 0.7565], ["O", 0.86, 0.6029, 0.6502], ["Hf", 0.8676, 0.433, 0.8366], ["O", 0.4126, 0.4932, 0.6168], ["O", 0.1942, 0.247, 0.8973], ["O", 0.7884, 0.1985, 0.9347], ["O", 0.4106, 0.8892, 0.8998], ["Hf", 0.3036, 0.8285, 0.5768], ["Hf", 0.9216, 0.8664, 0.9195], ["O", 0.2107, 0.444, 0.85], ["Hf", 0.0819, 0.4484, 0.5905], ["O", 0.8549, 0.9993, 0.8866], ["Hf", 0.316, 0.2332, 0.9358], ["Hf", 0.6238, 0.5933, 0.9338], ["O", 0.3814, 0.0751, 0.6286], ["O", 0.9309, 0.7042, 0.5916], ["O", 0.031, 0.1725, 0.8661]]}, "definitions": "The barrier for holes is the channel's valence edge less the insulator's, and that for electrons is the insulator's conduction edge less the channel's. By our own rule, the glass's valence edge passes over one filled level for every 20 anions, which in oxides usually puts it 0.2 to 0.7 eV under the highest, and with nitrogen can put it further. Its conduction edge passes over up to as many empty levels that are spread over fewer than ten atoms.", "notes_on_the_results": {"caveats": ["The channel has next to no gap in this calculation, and any that the real one has would lower the barrier for electrons."]}, "run_times": ["r²SCAN and HSE06 on the channel's crystal in our DFT code (8 atoms): 59 s on 16 vCPUs (AMD EPYC).", "melt, quench and vibrations of the glass with PET-MAD, 6 runs (99 atoms): 858 to 1,550 s each on 4 vCPUs (AMD EPYC, Intel Xeon).", "r²SCAN relaxation of the glass in our DFT code, 6 runs (99 atoms): 121 to 575 s each on 16 vCPUs (AMD EPYC, Intel Xeon).", "levels of the glass in our DFT code, once with HSE06 and twice with dielectric-dependent PBE0, 6 runs (99 atoms): 457 to 883 s each on 16 vCPUs (AMD EPYC, Intel Xeon).", "melt and quench of the insulator on the channel with PET-MAD, 10 runs (274 atoms): 652 to 1,448 s each on 16 vCPUs (AMD EPYC, Intel Xeon).", "r²SCAN relaxation of the stack in our DFT code, 10 runs (274 atoms): 371 to 1,064 s each on 16 vCPUs (AMD EPYC)."]}